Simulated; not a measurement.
{"formula": "HgIn4Te3", "space_group": "Pmn2_1", "property": "plasma frequency and Fermi velocity", "method": {"name": "r²SCAN+rVV10", "program": "The DFT code and BoltzTraP2 26.3.1", "known_error": "In our tests on 28 metals, its plasma frequencies missed the measured ones by 13% in the median and were mostly too high, most of all in the magnets Fe and FeSn, at 1.7 and 2.6 times the measured."}, "caution": "Some of these results are doubtful; see the notes after them.", "structure": {"cell": {"a": 9.494, "b": 8.153, "c": 7.705}, "sites": [["Hg", "2a", 0, 0.1673, 0], ["In", "2a", 0, 0.1502, 0.3524], ["In", "2a", 0, 0.8525, 0.8879], ["In", "4b", 0.2309, 0.3263, 0.8864], ["Te", "2a", 0, 0.8119, 0.5053], ["Te", "4b", 0.246, 0.3334, 0.5028]], "relaxed_in": "r²SCAN+rVV10", "starting_structure": "a calculated one from the Alexandria database"}, "values": {"plasma_frequency_eV": null, "rms_fermi_velocity_1e5_m_per_s": null, "resistivity_times_mean_free_path_1e-16_ohm_m2": null}, "ground_state": {"method": "r²SCAN+rVV10", "program": "dft", "energy_above_hull_meV_per_atom": 115, "magnetic_order": "none"}, "notes_on_the_results": {"notes": ["BoltzTraP2 interpolated the bands from 8092 irreducible k-points. The sums over the Fermi surface are at 300 K, without spin–orbit coupling. The plasma frequency is Drude's, unscreened. All electrons are taken to have one mean free path λ, which isn't calculated. Correlations that make electrons heavier are left out. The figures below failed a check, so they are only a guide, and aren't given as values.", "The plasma frequency is 0.41 eV along a, 0.23 along c and 0.19 along b, with a root mean square of 0.30. The root-mean-square velocity is 4.59 × 10⁵ m/s. On their own k-mesh, these sums have 0.006 states per eV and atom at the Fermi level.", "The resistivity times λ is 1600 × 10⁻¹⁶ Ω m² along a, 5800 along c and 11000 along b, with a harmonic mean of 3400. A product of over 999 isn't given as a value, since it is only rough, and the k-mesh's noise can make it far too low.", "With under 0.02 states per eV and atom at the Fermi level the sums are unsure, since the k-meshes may miss or misjudge such small pockets of carriers. The valence and conduction bands overlap by next to nothing, if at all, so the number of carriers depends strongly on the temperature.", "A plasma frequency under 0.2 eV may be mostly the k-mesh's noise.", "The remaining notes are on the crystal's structure and ground state.", "The ground state's bands, in r²SCAN+rVV10, touch or overlap only slightly, and that functional can close a real gap."]}, "run_times": {"this_property": ["r²SCAN+rVV10 single point with band energies, 18 runs (16 atoms, 96 k-points): from 30 s (bands at 30 k-points) to 7.5 min (bands at 1,619 k-points) on 16 vCPUs (AMD EPYC), summing to 70 min.", "BoltzTraP2, band interpolation and Boltzmann transport, 6 runs (16 atoms, 4 bands): from 2 s (30 irreducible k-points) to 38 s (3,000 irreducible k-points) on 4 vCPUs (AMD EPYC), summing to 52 s.", "BoltzTraP2, band interpolation and Boltzmann transport (16 atoms, 4 bands, 8,092 irreducible k-points): 3.4 min on 32 vCPUs (Intel Xeon).", "Together these used 21 vCPU-hours."]}}